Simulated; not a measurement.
{"formula": "C6H4AgN3O3", "space_group": "P-1", "property": "band gap under pressure", "method": {"name": "r²SCAN+rVV10, from cells of slightly less and more volume with the shape and atoms relaxed, at 0 K", "program": "dft", "known_error": "In our tests of r²SCAN on nine mostly stiff crystals without moments, the gap's dE/d ln V was on average 1.0 eV from the measured one and its dE/dP 7 meV per GPa, though a soft crystal's error per GPa can be many times that."}, "notes": ["Its molecules, chains or layers are only weakly bound to one another, so the modulus, and any slope per GPa, is rough.", "The remaining notes are on the crystal's structure and ground state.", "r²SCAN+rVV10 puts Cu's and Ag's filled d levels too high, so such a compound's gap is typically 0.6 to 1.1 eV too narrow, and can close."], "values": {"gap_slope_with_pressure_meV_per_GPa": -61.3, "gap_slope_with_log_volume_eV": 1.49, "least_direct_gap_slope_with_log_volume_eV": 1.15, "hydrostatic_bulk_modulus_GPa": 24.3}, "structure": {"cell": {"a": 4.945, "b": 6.218, "c": 10.696, "alpha": 85.33, "beta": 87.12, "gamma": 85.49}, "sites": [["Ag", "2i", 0.1689, 0.1727, 0.0357], ["C", "2i", 0.1413, 0.7695, 0.7005], ["C", "2i", 0.2721, 0.676, 0.142], ["C", "2i", 0.3102, 0.8228, 0.7915], ["C", "2i", 0.394, 0.4501, 0.684], ["C", "2i", 0.4595, 0.2575, 0.6096], ["C", "2i", 0.4562, 0.5093, 0.2134], ["O", "2i", 0.0483, 0.6193, 0.112], ["O", "2i", 0.3173, 0.8478, 0.3834], ["O", "2i", 0.3733, 0.853, 0.1108], ["N", "2i", 0.1905, 0.5877, 0.644], ["N", "2i", 0.2664, 0.2147, 0.535], ["N", "2i", 0.4911, 0.3167, 0.1653], ["H", "2i", 0.0295, 0.1203, 0.3276], ["H", "2i", 0.0856, 0.3031, 0.5356], ["H", "2i", 0.293, 0.9817, 0.8273], ["H", "2i", 0.2924, 0.0837, 0.4824]], "relaxed_in": "r²SCAN+rVV10", "starting_structure": "a measured one from the Crystallography Open Database"}, "ground_state": {"method": "r²SCAN+rVV10", "program": "dft", "energy_above_hull_meV_per_atom": 225, "band_gap_eV": 2.12, "magnetic_order": "none"}, "notes_on_the_results": {"notes": ["With 2% less and more volume (steps of 0.02 in ln V), and the shape and atoms relaxed, the pressure changes by +0.53 and −0.45 GPa, which is a bulk modulus of 24.3 GPa. Each 1% of volume changes a by 0.38%, b by 0.07% and c by 0.48%, and the angles too.", "The r²SCAN+rVV10 gap changes by −30 meV when squeezed and by +30 meV when stretched, so dE/d ln V is 1.49 eV and dE/dP is −61.3 meV per GPa.", "The least direct gap changes by −22 meV when squeezed and by +24 meV when stretched, so its dE/d ln V is 1.15 eV and its dE/dP is −47.2 meV per GPa.", "The remaining notes are on the crystal's structure and ground state.", "Its volume ends 5% smaller than in the measured structure from which it began. The calculation leaves out thermal and zero-point expansion."]}, "run_times": {"this_property": ["r²SCAN+rVV10 relaxation in a fixed cell, 9 runs (34 atoms, 120 k-points): from 21 s (1 step) to 63 s (9 steps) on 16 vCPUs, summing to 7.0 min.", "r²SCAN+rVV10 single point with band energies, 3 runs (34 atoms, 32 k-points, bands at 65 k-points): 11 to 14 s each on 16 vCPUs, summing to 38 s.", "Together these used 2.0 vCPU-hours."]}}